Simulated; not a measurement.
{"formula": "CaZn4", "space_group": "I4/mmm", "property": "phonon-limited electrical resistivity", "method": {"name": "Harmonic phonons and their coupling to the electrons by linear response in r²SCAN, without spin–orbit coupling, and then the Boltzmann equation, whose result our own script scales to the converged plasma energy", "program": "dft", "known_error": "In our tests it gave 0.35 to 1.6 times the measured resistivities of 37 compounds, and typically 0.85 times."}, "notes": ["The mesh of phonons stands for a supercell 12 Å wide. The electrons' smearing of 0.4 eV, with which the phonons were calculated, can hide a weak charge-density wave. For the sums over the Fermi surface, the phonons and their coupling were interpolated onto a much denser mesh.", "The resistivity that is given without an axis is the inverse of the conductivity's mean over directions, the mean free path is a mean too, and the plasma energy a root mean square.", "In our tests on 20 superconductors, λ in r²SCAN was typically 1.5 times the value inferred from experiment."], "caution": "Some of these results are doubtful; see the notes after them.", "structure": {"cell": {"a": 4.138, "c": 10.801}, "sites": [["Ca", "2a", 0, 0, 0], ["Zn", "4d", 0, 0.5, 0.25], ["Zn", "4e", 0, 0, 0.3851]], "relaxed_in": "r²SCAN", "starting_structure": "a calculated one from the Alexandria database"}, "values": {"resistivity_300K_microohm_cm": 12, "resistivity_by_axis_300K_microohm_cm": {"a": 12, "c": 14}, "resistivity_rise_300K_percent_per_K": 0.35, "resistivity_77K_microohm_cm": 2.4, "resistivity_of_8nm_wire_along_best_of_three_axes_300K_microohm_cm": 21, "current_weighted_mean_free_path_300K_nm": 7.5, "drude_lifetime_300K_fs": 7.3, "electronic_thermal_conductivity_by_wiedemann_franz_300K_W_per_m_K": 60, "plasma_energy_eV": 7.4, "plasma_energy_by_axis_eV": {"a": 7.5, "c": 7.0}, "root_mean_square_fermi_speed_1e6_m_per_s": 0.9, "states_of_both_spins_at_fermi_level_per_eV_per_atom": 0.47, "electron_phonon_coupling_lambda": 0.57, "transport_electron_phonon_coupling": 0.57, "phonon_energy_below_which_half_of_the_transport_coupling_lies_meV": 10, "phonon_energy_below_which_half_of_the_resistivity_at_77K_lies_meV": 8.4}, "ground_state": {"method": "r²SCAN", "program": "dft", "energy_above_hull_meV_per_atom": 24, "magnetic_order": "none"}, "notes_on_the_results": {"notes": ["In μΩ cm, the resistivity is 1207 times the transport coupling, λ_tr, over the square of the plasma energy in eV, times 0.98 for how fully 300 K excites the phonons, and times 0.99 for the rest: the current favours the states that scatter least, and the bands change within kT of the Fermi level. The rise with temperature and the value at 77 K are by Ziman's formula, which at 77 K lay 10 to 80% above the full Boltzmann equation in our tests.", "The wire is a square one along a, the best of three directions at right angles, whose walls scatter every electron diffusely. Wires in other directions may differ: in our two tests on cubic metals, they gave up to 7% more in NiAl, and about twice as much in ReO₃.", "The mean free path isn't scaled to the converged plasma energy, and its convergence with the mesh for the Fermi surface wasn't checked. With an eighth of the points on the mesh for the Fermi surface, the resistivity comes out within 1%, and the wire's differs by under 1%. The full mesh's density of states is within 3% of the converged one. The phonons' own mesh wasn't refined. At q = (0.5, 0, 0.5) in the reciprocal axes of the cell that is given, where a distortion would double the primitive cell, the phonons are merely interpolated, so an instability there could be missed."]}, "run_times": {"this_property": ["r²SCAN single point, 2 runs (5 atoms): 6 s (128 k-points) and 14 s (972 k-points) on 4 vCPUs (Intel Xeon).", "r²SCAN relaxation (5 atoms, 400 k-points, 2 steps): 7 s on 4 vCPUs (Intel Xeon).", "r²SCAN DFPT electron–phonon coupling with its ground state, Boltzmann resistivity and Eliashberg equations (5 atoms, 432 k-points, 16-point q-mesh, 8,192-point fine k- and q-mesh): 84 min on 16 vCPUs (Intel Xeon).", "Together these used 22 vCPU-hours."]}}